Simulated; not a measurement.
{"formula": "KHg(CN)2I", "space_group": "Cmcm", "property": "dielectric response", "method": {"name": "r²SCAN perturbation theory for the field, and r²SCAN+rVV10 finite displacements for the vibrations, at 0 K", "program": "dft", "known_error": "In our tests against measurements, in r²SCAN, electronic permittivities of main-group and closed-shell compounds were typically 4% too high (65 crystals), and static ones under 20 were 4% off (85, mostly measured at room temperature)."}, "notes": ["The indices and the reflectance, at normal incidence, hold well below the gap and above the vibrations, and the polarisability is by Clausius and Mossotti's relation. A single permittivity is a mean over directions, and the single index and the reflectance follow from the mean electronic permittivity. The principal indices are listed lowest first, and the birefringence is their spread.", "Tensors have x along a and y in the plane of a and b, and a Born tensor is that of the atom at its site's listed position, with a row for each direction of the field.", "The listed frequencies are harmonic, at Γ and transverse, with each degenerate set given once. Stability away from Γ wasn't calculated.", "The values leave out spin–orbit coupling.", "The remaining notes are on the crystal's structure and ground state.", "The gap in r²SCAN+rVV10 is typically 20 to 30% too narrow, by our tests.", "With spin–orbit coupling a gap in r²SCAN+rVV10 is usually too narrow, so it needn't be nearer the real one than the gap without."], "structure": {"cell": {"a": 4.394, "b": 15.98, "c": 9.542}, "sites": [["K", "4c", 0, 0.2373, 0.25], ["Hg", "4a", 0, 0, 0], ["C", "8f", 0, 0.1231, 0.5563], ["N", "8f", 0, 0.1934, 0.5857], ["I", "4c", 0, 0.553, 0.25]], "relaxed_in": "r²SCAN+rVV10", "starting_structure": "a calculated one from the Materials Project"}, "values": {"static_permittivity": 12.1, "electronic_permittivity": 3.38, "ionic_permittivity": 8.68, "refractive_index": 1.84, "principal_refractive_indices": [1.75, 1.862, 1.901], "birefringence": 0.151, "reflectance_below_the_gap": 0.087, "electronic_polarisability_Å3_per_formula_unit": 17.7, "static_permittivity_tensor": [[12.6, 0, 0], [0, 5.35, 0], [0, 0, 18.2]], "electronic_permittivity_tensor": [[3.47, 0, 0], [0, 3.06, 0], [0, 0, 3.61]], "born_charges_e": [{"site": "K", "mean": 1.27, "tensor": [[1.22, 0, 0], [0, 1.46, 0], [0, 0, 1.13]]}, {"site": "Hg", "mean": 2.21, "tensor": [[2.54, 0, 0], [0, 1.25, 0.28], [0, 0.58, 2.86]]}, {"site": "C", "mean": -0.4, "tensor": [[-0.52, 0, 0], [0, -0.11, 0.07], [0, 0.13, -0.56]]}, {"site": "N", "mean": -0.57, "tensor": [[-0.39, 0, 0], [0, -0.86, -0.08], [0, -0.22, -0.45]]}, {"site": "I", "mean": -1.55, "tensor": [[-1.92, 0, 0], [0, -0.77, 0], [0, 0, -1.97]]}], "infrared_active_frequencies_cm-1": [36, 42, 45, 53, 66, 68, 69, 104, 112, 145, 164, 339, 348, 362, 423, 426, 2237, 2238], "permittivity_that_each_adds": [1.71, 2.08, 2.02, 0.02, 0.21, 0.69, 0.56, 0.49, 0.43, 0.39, 0.01, 0.02, 0.02, 0.0, 0.01, 0.04, 0.0, 0.0], "other_optical_frequencies_cm-1": [33, 47, 69, 76, 77, 79, 91, 113, 128, 137, 148, 165, 292, 293, 306, 311, 343, 389, 393, 2239, 2240], "highest_polar_longitudinal_frequency_cm-1": 2238}, "ground_state": {"method": "r²SCAN+rVV10", "program": "dft", "energy_above_hull_meV_per_atom": 368, "magnetic_order": "none"}, "notes_on_the_results": {"notes": ["Of the 8.68 that the ions add to the mean permittivity, 2.08 comes from the vibration at 42 cm⁻¹ (kinetic energy 49% Hg, 20% I, 17% K and 12% N), 2.02 from that at 45 cm⁻¹ (53% Hg, 20% N and 18% I) and 1.71 from that at 36 cm⁻¹ (75% Hg). The polar vibrations' mean frequency, weighted by what each adds and taken over inverse squares, is 47 cm⁻¹.", "The lowest optical vibration's kinetic energy is 98% Hg, and the highest one's 57% C and 43% N.", "The structure's symmetry forbids piezoelectricity."]}, "run_times": {"this_property": ["r²SCAN+rVV10 finite-difference Γ-point phonons with their ground state (14 atoms, 48 k-points): 85 s on 16 vCPUs (Intel Xeon).", "r²SCAN DFPT permittivity and Born charges with their ground state (14 atoms, 48 k-points, further k-points of its own for the field's response): 44 s on 16 vCPUs (Intel Xeon).", "Together these used 34 vCPU-minutes."]}}